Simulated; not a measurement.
{"formula": "Tb3ONSe2", "space_group": "C2/m", "property": "doping limits", "method": {"name": "r²SCAN supercells of the charged native defects, at one k-point, corrected for their size, and set against HSE06's band edges", "program": "VASP 6.6.1, with our DFT code for the band edges and the permittivity, and pydefect 0.10.1 for the correction", "known_error": "Where two crystals' limits differed by 0.75 eV or more, the one with the lower value had reached the higher measured carrier density in 26 of 26 p-type pairs, mostly against three oxides, and 36 of 47 n-type ones, and in wide gaps the limits can be too hopeful by 0.7 eV or more."}, "notes": ["The limits are from vacancies of Tb, O, N and Se; interstitial Tb, O, N and Se; the antisites O on N, O on Tb, N on Tb, Se on N, Se on Tb, Tb on O, Tb on N, Tb on Se, N on O and N on Se. Net charges are in brackets, with any spin. With its electrons paired, each is taken at its usual charges, or, if it has none, at growing charges of both signs, up to one that is too great for it, and beyond 4 only as far as its ions' full charges lead. Unpaired electrons are tried where one of those states has a level for them. A listed state needn't be the defect's stable one anywhere in the gap, and at a high charge may include carriers that the host traps beside it. The supercell has 56 atoms, and its images lie 9.7 Å apart. There, at one mean-value k-point, away from Γ, VASP relaxed 218 defect structures with PBEsol, and then, with r²SCAN, each defect's best at each charge that it held. A relaxation stops, often at its first step in the second functional, once it is predicted to gain under 4 meV more in the first or 8 meV in the second, and that gain is counted. One that runs out of steps may have up to 50 meV left. The size correction (after Kumagai and Oba) uses a static permittivity of 13.0 to 16.6 by axis.", "A limit is the Fermi level at which the first of these native defects costs nothing, and says nothing of whether a dopant dissolves or is shallow.", "The remaining notes are on the crystal's structure and ground state.", "Tb is calculated as trivalent, with its 4f electrons held in the core, so their moment and levels are left out. Its PAW file is pslibrary's, regenerated with an added f projector that was set by agreement with VASP.", "Tb's filled 4f level can really lie above the anions' bands, and narrow the gap greatly.", "The gap in r²SCAN is usually too narrow, unless a real 4f level lies inside it."], "caution": "Some of these results are doubtful; see the notes after them.", "values": {"host_band_gap_eV": 2.94, "p_type_limit_above_valence_band_eV": 1.5, "n_type_limit_below_conduction_band_eV": 0.09, "growth_for_these_limits": "the best for each doping"}, "structure": {"cell": {"a": 15.548, "b": 3.914, "c": 9.753, "beta": 98.17}, "sites": [["Tb", "4i", 0.0476, 0, 0.2586], ["Tb", "4i", 0.1943, 0, 0.675], ["Tb", "4i", 0.3926, 0, 0.0555], ["O", "4i", 0.4627, 0, 0.8623], ["N", "4i", 0.0952, 0, 0.811], ["Se", "4i", 0.2141, 0, 0.1497], ["Se", "4i", 0.3702, 0, 0.5289]], "relaxed_in": "r²SCAN", "starting_structure": "a calculated one from the Materials Project"}, "ground_state": {"method": "r²SCAN", "program": "our DFT code", "energy_above_hull_meV_per_atom": 2, "magnetic_order_without_4f_moments": "none"}, "notes_on_the_results": {"notes": ["Aligned by the mean electrostatic potential, HSE06's valence-band top lies 0.35 eV below r²SCAN's, and its conduction-band bottom 0.13 eV above r²SCAN's, whose gap is 2.45 eV with the supercell's settings. The 4f electrons of Tb are held in the core, so any band edge, level or trapping that they would bring is left out. The chemical potentials are bounded by the crystal's competing phases, calculated in our DFT code with r²SCAN at 0 K, and by N₂ and O₂ at 1000 K and 1 bar, with free energies from CODATA and the NIST-JANAF tables. Any lower form of its own formula is ignored. These energies put the crystal 2 meV per atom above its competing phases of other formulas, which is within the functional's error, so it is taken as level with them, which narrows the chemical potentials' range or fixes them.", "p-type limit: 1.50 eV, counted from the valence-band top into the gap. With the Fermi level there, O on N (+) costs nothing. This is with chemical potentials, counted from the elements at 0 K, of −2.85 eV for Tb, −4.82 eV for O, −1.03 eV for N and −1.88 eV for Se, in equilibrium with N₂ gas at 1000 K and 1 bar, solid Tb₄N₂Se₃ from the Materials Project, solid Tb₂O₂Se from the Materials Project and solid TbN from the Materials Project.", "In that growth, with the Fermi level at the valence-band top, the formation energies, in the order in which the donors would pin it, are −1.50 eV for O on N (+), −2.16 eV for the O vacancy (2+), −2.17 eV for the N vacancy (3+), −1.16 eV for the N vacancy (2+, spin 1/2), −1.02 eV for the Se vacancy (2+), −0.50 eV for the O vacancy (+, spin 1/2), −0.91 eV for interstitial Tb (3+), −0.19 eV for Se on N (+), −0.24 eV for Tb on Se (5+), −0.08 eV for Tb on Se (4+, spin 1/2), 0.34 eV for interstitial N (3+), 0.50 eV for interstitial Tb (2+, spin 1/2), 0.54 eV for interstitial N (2+, spin 1/2), 1.65 eV for Tb on N (5+, spin 1/2), 1.41 eV for Tb on O (4+, spin 1/2), 1.09 eV for Tb on Se (3+), 0.55 eV for the Se vacancy (+, spin 1/2), 0.61 eV for the N vacancy (+), 2.61 eV for Tb on N (4+), 2.74 eV for Tb on O (3+), 1.34 eV for interstitial N (+), 5.49 eV for N on Tb (4+), 4.14 eV for Tb on N (3+, spin 1/2), 3.04 eV for Tb on Se (2+, spin 1/2), 4.79 eV for N on Tb (3+, spin 1/2), 4.12 eV for N on Tb (2+), 4.12 eV for Tb on O (2+, spin 1/2), 8.65 eV for O on Tb (3+), 6.67 eV for Tb on N (2+, spin 1), 8.03 eV for O on Tb (2+, spin 3/2), 4.34 eV for Se on Tb (+), 5.30 eV for Tb on Se (+, spin 1), 6.44 eV for Tb on O (+), 8.02 eV for O on Tb (+) and 8.78 eV for Tb on N (+, spin 1/2). Where a defect costs more at a greater charge, by these energies it never takes that charge with the Fermi level in the gap. For a lower form of O on Tb (3+), Tb on O (5+) and Tb on N (6+) there is only a rough estimate from PBEsol, by which each would pin the Fermi level later. O on N (+) has 4 Tb at 2.21 to 2.41 Å, where N had 4 Tb at 2.17 to 2.34 Å.", "n-type limit: 0.09 eV, counted from the conduction-band bottom into the gap. With the Fermi level there, N on O (−) costs nothing. The mean of this limit and that from DD-RSH-CAM's edge is too near zero to tell whether n-type doping is hindered. This is with chemical potentials, counted from the elements at 0 K, of −1.13 eV for Tb, −5.97 eV for O, −2.75 eV for N and −3.03 eV for Se, in equilibrium with solid Tb₄N₂Se₃ from the Materials Project, solid Tb₂O₂Se from the Materials Project, solid TbN from the Materials Project and solid Tb₅Se₆ from Alexandria. The limit depends on how stable solid Tb₅Se₆ really is, for which only a predicted structure was used.", "In that growth, with the Fermi level at the conduction-band bottom, the formation energies, in the order in which the acceptors would pin it, are −0.09 eV for N on O (−), 2.07 eV for the Tb vacancy (3−), 1.48 eV for interstitial O (2−), 2.39 eV for interstitial N (3−), 0.86 eV for N on Se (−), 2.02 eV for interstitial Se (2−), 8.20 eV for N on Tb (6−), 2.89 eV for interstitial N (2−, spin 1/2), 7.43 eV for O on Tb (5−), 6.36 eV for N on Tb (4−), 4.91 eV for Se on Tb (3−), 8.31 eV for N on Tb (5−, spin 1/2), 3.56 eV for the Tb vacancy (2−, spin 1/2), 5.98 eV for N on Tb (3−, spin 1/2), 8.47 eV for O on Tb (4−, spin 1/2), 6.40 eV for O on Tb (3−), 5.26 eV for Tb on Se (2−, spin 1/2), 2.91 eV for interstitial N (−), 5.92 eV for Se on Tb (2−, spin 1/2), 3.09 eV for interstitial Se (−, spin 1/2), 6.20 eV for N on Tb (2−, spin 1), 3.42 eV for interstitial O (−, spin 1/2), 7.52 eV for O on Tb (2−, spin 1/2), 5.04 eV for Tb on Se (−, spin 1), 6.58 eV for Tb on O (−), 7.04 eV for N on Tb (−, spin 1/2), 7.25 eV for Se on Tb (−), 7.62 eV for Tb on N (−, spin 1/2) and 9.21 eV for O on Tb (−, spin 1). Where a defect costs more at a greater charge, by these energies it never takes that charge with the Fermi level in the gap. N on O (−) has 4 Tb at 2.22 to 2.26 Å and 1 O at 2.83 Å, where O had 4 Tb at 2.28 to 2.31 Å and 1 O at 2.77 Å.", "HSE06 often falls short in a gap this wide. DD-RSH-CAM, a hybrid whose exact exchange follows the crystal's screening in r²SCAN, puts the band edges 3.3 eV apart, by our DFT code and without spin–orbit coupling. In oxides that is often 0.5 eV or more too wide. With its edges in place of HSE06's, the same defects would give a p-type limit of 1.70 eV and an n-type limit of 0.24 eV. In our tests on four oxides and nitrides, published n-type limits lay within about 0.2 eV of DD-RSH-CAM's, and three p-type ones between the two hybrids'.", "Se on Tb (3+) and Se on Tb (2+) are left out, since each doesn't hold that charge here, and takes electrons from the valence band or from distant atoms. N on Tb (+), the N vacancy (3−), the N vacancy (−), the N vacancy (2−), the Se vacancy (2−), the Se vacancy (−), Se on Tb (5−), Se on Tb (4−), Tb on O (3−), Tb on O (2−), Tb on N (2−) and Tb on Se (3−) are left out, since each doesn't hold that charge here, and gives electrons to the conduction band or to distant atoms. Whether a defect holds a charge was tested only in PBEsol or r²SCAN, so a state that is left out might be held with the Fermi level between r²SCAN's band edge and HSE06's. The n-type limit lies beyond r²SCAN's own band edge, so such a state could pin the Fermi level sooner. A hole or an electron in a wide orbital that is made of a band's own states is taken to move with that band's edge from r²SCAN to HSE06. The formation energies above include that change, which is 0.35 eV for N on Tb (3+, spin 1/2), 0.25 eV for Tb on O (−), 0.13 eV for Tb on N (−, spin 1/2), 0.13 eV for Tb on Se (−, spin 1) and 0.13 eV for Tb on Se (2−, spin 1/2)."]}, "run_times": {"this_property": ["Our DFT code, r²SCAN single point (14 atoms, 36 k-points): 11 s on 4 vCPUs (AMD EPYC).", "Our DFT code, HSE06 single point with band energies (14 atoms, 36 k-points, bands at 2 k-points): 2.6 min on 16 vCPUs (AMD EPYC).", "Our DFT code, r²SCAN single point with band energies (14 atoms, 81 k-points, bands at 4 k-points): 24 s on 4 vCPUs (AMD EPYC).", "Our DFT code, r²SCAN DFPT Γ-point phonons, permittivity and Born charges with their ground state (14 atoms, 60 k-points, 768-point k-mesh for the field's response in a reduced basis): 24 min on 16 vCPUs (AMD EPYC).", "pydefect, finite-size charge corrections, 290 runs: 2 to 5 s each on 4 vCPUs, summing to 11 min.", "Our DFT code, r²SCAN DFPT permittivity and Born charges with their ground state (14 atoms, 60 k-points, 768-point k-mesh for the field's response in a reduced basis): 12 min on 16 vCPUs (AMD EPYC).", "Our DFT code, RPA@r²SCAN dielectric matrix at one q-point with its ground state (14 atoms, 3 k-points, 1,225 empty bands, 150 eV screening cutoff): 38 s on 16 vCPUs (Intel Xeon).", "Our DFT code, DD-RSH-CAM single point (14 atoms, 36 k-points): 2.4 min on 16 vCPUs (Intel Xeon).", "Our DFT code, DD-RSH-CAM's screened stand-in single point with band energies (14 atoms, 36 k-points, bands at 2 k-points): 3.1 min on 16 vCPUs (Intel Xeon).", "Its runs, timed or not, include those on the perfect crystal, and any on an element, but not those behind its hull of competing phases."]}}